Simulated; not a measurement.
{"material": "amorphous Mo₄₄B₄₀Co₁₀W₆", "nominal_atomic_percent": {"B": 40.0, "Co": 10.0, "Mo": 44.0, "W": 6.0}, "how_its_cells_were_made": "The learned potential PET-OMat-S 1.0 cooled 6 melts of about 100 atoms (starting temperature 3500 to 3800 K) at 96 to 100 K/ps, with its pressure corrected to DFT's, to 45% of their starting temperature, and then to 300 K in a few ps. VASP, in r²SCAN at one k-point, with collinear spin from a ferromagnetic start, then relaxed each glass's atoms and volume at 0 K. So fast a quench leaves more disorder than a real glass has, and the composition may really crystallise or unmix.", "cell": "Number 6 of 6. One cell's values scatter about the glass's.", "atoms_in_the_cell": {"B": 40, "Co": 10, "Mo": 44, "W": 6}, "structure": {"method": "A learned potential's quench, relaxed in r²SCAN by VASP.", "cubic_cell_side_angstrom": 10.429, "positions_angstrom": {"B": [[8.61, 0.61, 3.63], [1.95, 6.92, 0.65], [6.16, 7.32, 3.05], [1.27, 5.13, 4.43], [9.13, 8.17, 2.29], [4.29, 8.13, 8.1], [10.33, 0.74, 7.31], [4.31, 0.91, 2.54], [7.08, 4.29, 2.34], [3.46, 3.24, 5.95], [1.56, 9.96, 9.11], [6.38, 6.02, 10.09], [6.19, 0.2, 8.84], [10.16, 1.3, 2.85], [2.17, 1.04, 9.57], [9.14, 6.86, 1.21], [3.61, 4.98, 8.55], [3.47, 6.87, 1.68], [2.61, 6.33, 4.54], [0.09, 9.52, 8.3], [4.84, 0.38, 6.06], [3.54, 2.81, 0.07], [4.2, 5.96, 5.19], [3.04, 0.04, 1.69], [3.67, 6.52, 7.81], [8.96, 4.11, 2.28], [9.28, 7.84, 4.05], [10.36, 8.22, 7.02], [9.14, 2.85, 9.47], [8.83, 6.75, 5.32], [9.85, 7.95, 8.63], [6.58, 10.07, 0.37], [2.22, 9.16, 4.51], [1.35, 1.58, 6.77], [7.9, 5.88, 6.69], [6.57, 3.1, 5.85], [9.75, 4.52, 9.3], [7.42, 4.59, 5.67], [8.4, 2.84, 6.12], [7.55, 2.67, 1.74]], "Co": [[4.24, 7.0, 3.51], [9.5, 2.44, 1.24], [1.58, 3.12, 5.42], [8.29, 7.72, 7.21], [2.82, 9.05, 0.04], [5.37, 8.92, 9.57], [3.16, 1.31, 6.08], [1.78, 6.1, 2.68], [2.89, 2.18, 1.89], [1.04, 0.51, 1.34]], "Mo": [[10.15, 6.0, 7.42], [4.49, 9.71, 4.22], [5.03, 4.59, 6.73], [8.16, 1.21, 7.68], [9.99, 1.53, 5.19], [6.52, 0.75, 2.46], [8.57, 6.5, 9.5], [1.36, 9.82, 6.33], [3.53, 7.92, 6.01], [7.24, 1.76, 10.16], [0.06, 9.57, 3.52], [8.16, 6.11, 3.1], [6.97, 0.89, 5.28], [5.49, 5.74, 1.63], [1.16, 2.96, 10.36], [0.01, 5.21, 1.06], [10.15, 0.83, 9.59], [4.57, 0.87, 0.08], [0.72, 7.33, 5.12], [5.27, 3.06, 1.72], [5.29, 3.98, 9.58], [0.06, 8.41, 0.39], [6.1, 6.69, 8.08], [8.89, 9.45, 5.76], [7.75, 4.03, 7.92], [2.93, 2.86, 8.26], [4.88, 2.18, 4.45], [9.77, 4.57, 5.35], [1.83, 7.93, 8.27], [2.2, 8.55, 2.45], [4.88, 8.89, 1.72], [6.36, 7.04, 5.36], [4.1, 6.76, 9.99], [2.9, 4.65, 1.05], [2.02, 0.98, 3.83], [7.45, 9.03, 3.55], [1.51, 5.44, 9.22], [7.93, 2.99, 3.89], [7.81, 4.35, 0.31], [7.19, 7.88, 0.94], [0.03, 3.12, 7.59], [5.43, 1.93, 7.55], [0.75, 3.39, 2.97], [5.85, 4.77, 4.13]], "W": [[6.17, 9.32, 6.97], [3.29, 4.26, 3.76], [3.63, 10.29, 8.13], [8.84, 10.35, 1.35], [2.32, 5.25, 6.53], [8.1, 9.37, 9.18]]}}, "density": {"method": "The volume that VASP's r²SCAN gave after the learned potential's quench.", "known_error": "Against 31 measured amorphous metals it was 3% high on average, and its root-mean-square error in a change was 9%.", "g_per_cm3": 9.29}}